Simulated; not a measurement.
{"film": "amorphous In–Si oxide (In:Si = 14:1)", "defect": "a proton", "series": "Protons in whole cells of amorphous oxides, from film to film", "method": "Plane-wave PAW DFT in our DFT code, at the one k-point (¼, ¼, ¼) and at the film's own fixed lattice. r²SCAN found the structures, with the middle of a smooth cutoff at 330 eV in the searches and then at 540 eV. HSE06, DD-PBE0 and HISS are single points at those structures, at 510 eV. DD-PBE0 has 1/ε∞ = 0.252 of exact exchange, by the film's calculated ε∞, and HISS is a double range-separated hybrid. An even number of electrons was relaxed without spin, and then tested for a lower magnetic state in r²SCAN, but not in the hybrids. \"HSE06, relaxed\" has each structure converged again in HSE06. The search alone was at the k-point (½, ½, ½). A site is named by the metals about its O in the perfect film. The proton was relaxed from three starts on every O, and from more on the lower ones, with no anneal of the film. The hydride was relaxed in holes throughout the cell, and again about the lowest. A minimum or a hop wasn't kept if its atoms that move over 0.5 Å are 20 or more, and form a chain across the cell, and so join their own images. A glass can relax for good when it's disturbed. So at low or limiting minima the defect was undone and the film relaxed, and any gain of over 0.05 eV was added back there, and at each minimum that is nearer to that film than to the first. That test can miss a gain, so a low site may still owe some of its depth to one. It can also find a gain that a form hadn't taken, which puts that form too high. At −1, H was also searched throughout the cell as a hydroxyl beside two electrons that metals trap, mostly by drawing two metals together as the O between them made way, or by making room for a lone pair on any Sn, Sb or Ge. That search was at (¼, ¼, ¼), and passed over any form whose undoing left the glass itself lower. Each such form has its own correction for images. It had no hops, so how fast it arises is unknown. Hops between those minima were then tried in rounds, the likeliest to carry the flow first, by nudged elastic bands or from guessed saddles, and each saddle was converged and relaxed down both sides. It gets the lesser of their gains, and lies no lower than either. A converged elastic band also joins its own ends, at its top, and a low one that failed to was run longer, with twice the images. A band can step over a narrow saddle or a gain, or pass through a minimum or a hop that spans the cell, and so may join its ends too low. The search paired only minima whose O lie within 3.5 Å in the perfect film, and tried at most two hops between two O. But the film can shift two O together, so a last stage also allowed pairs whose O lie further apart, and any hop that was guessed to be low. It tried those that were likely to lower the way across, in up to six rounds. The long-range barrier is the top of the lowest way that was found from a site to its own periodic image, over the cell's lowest site, without the zero-point energy. The diffusivity D is that of one defect in equilibrium on the whole periodic network, as the mean of three axes. The search aims at the lowest way in any direction, so D is often that of one channel, which repeats from cell to cell. Rates are from harmonic transition-state theory with quantum modes and no thermal expansion, times Skodje and Truhlar's tunnelling factor for a parabolic barrier. A prefactor is one saddle's rate divided by exp(−barrier/kT), so it includes the zero-point energy, which the barrier leaves out. Every method's rate has r²SCAN's prefactor, in which any other mode within 15 cm⁻¹ of zero counts as 15. The modes are the whole cell's, at the search's settings. A site's share of the time includes its vibrations' free energy, and a rate from the lowest site counts only for that site's share. Only the sites and saddles that matter most were converged at 540 eV, and have their own hybrids and modes. The rest keep the search's energies, moved as those moved on average, though a hybrid can reorder them by a few tenths of an eV. A step's free energy is never taken as lower than that of either end. Where unconverged minima more than halved D in that way, the weightiest were converged too. A missed hop would make D too low, and a missed deeper site too high. A real film also has rarer and deeper sites than one cell, and other defects that trap, so fewer defects should move more slowly there. A formation energy has the Fermi level at the same method's conduction edge, with the atoms at rest, counts O from ½O₂ and H from ½H₂, and has Kumagai and Oba's correction for a charge's images, as the mean over the cell's converged structures at that charge. The level is the Fermi level at which the lowest forms that were found at the two charges tie, wherever they lie in the cell. It's counted from that edge, so one in the gap is negative. D at the edge is for the Fermi level at the conduction edge, if the proton freely becomes the cell's lowest hydride or, where that was searched, its lowest hydroxyl beside two trapped electrons, which are assumed not to move. It counts H's own three modes in each. A hydride can in fact hop, which may raise it by several decades where the (+1/−1) level is in the gap, while a lower form at −1 would lower it. A metal counts as bonded to O and to H within 2.65 and 2.45 Å for In and 2.15 and 1.95 Å for Si. A bond to O is broken or made if it passes that by 0.15 Å on both sides.", "film's_making": "The film is modelled by 6 cubic and periodic cells of 152 atoms, with no surface and no hydrogen of their own. They're fully oxidised (In at +3, Si at +4), so no cation dopes them, and they have no carriers. A learned potential cooled each from a melt, at 30 K/ps from 1,900 to 700 K, at no pressure. Its cations began mixed at random, and cells so small can't show whether they would separate. 1 more of this film's cells was dropped for beginning to crystallise. r²SCAN relaxed the cells to zero pressure, though a cube keeps a shear stress, mostly of 1 to 2 GPa, and aged them: it put a vacancy (neutral, and +2) or a proton at each O, or a hydride beside each metal atom, relaxed, undid that and relaxed again, and kept forms that were over 0.04 eV lower with no O–O or metal–metal bond. A wider search can still find lower ones. A sputtered or ALD film isn't made so, and its structure may differ.", "known_errors": "The following tests are of the same methods in amorphous In–Ga–Zn oxides, and not in this film. In six cells of different compositions, r²SCAN's search went on with more starts at every O and about 70% more hops, but within its limits on which minima it pairs. That moved the barrier by at most 0.04 eV (3%), and D at 300 °C by at most 0.4 of a decade. An anneal by a learned potential, of 32 ps at up to 900 K, then led to a deeper site in two, by 0.12 and 0.18 eV (9 and 15% of the barrier, and about a decade in D), or in all six, by up to 0.5, if changes that span the cell count. In 14 cells the lowest site and the two weightiest saddles were converged again in a cell eight times as large, in r²SCAN at the lower cutoff and with no new search. The heights of 27 saddles moved by 0.12 eV (root mean square; 9% of the mean barrier), and by up to 0.3, while 1 didn't converge. None of those cells was of lowered density. Some of a site's depth in a hybrid may be a gain of the film's that r²SCAN lacks. The remaining tests were of single hops in such films. At the full cutoff and with opposite finite differences, 12 hops' r²SCAN prefactors moved by 0.08 of a decade (root mean square; 20%), but the harmonic approximation itself wasn't tested. At the same structures, 31 r²SCAN barriers differed in VASP by 0.05 eV (root mean square; 6%). Against the RPA at the same structures, 36 barriers of defects with H were on average 12% lower in r²SCAN, and 7 to 8% in HSE06 and DD-PBE0, while HISS's scattered by 12%. For 24 of bare vacancies, the root mean square difference was 5% in HSE06 and DD-PBE0, 10% in r²SCAN and 14% in HISS.", "lab_check": "Nothing that this method gives for defects in this film has been checked against measurements. Against six measured amorphous oxides with Sn or Mg, HSE06's gaps were on average 31% too narrow, and HISS's and DD-PBE0's 12 and 15% off (root mean squares). What follows is of the same method in oxides of In, Ga and Zn alone. For H⁺ in crystalline In₂O₃, HSE06's diffusivity at 450 °C was 6 times the measured one, within our bar of 30 times, but its activation energy was 44% (0.21 eV) too high, which misses our bar of 25%. In amorphous InGaZnO₄, HSE06's diffusivity (a geometric mean of eight cells) was off from four measured ones by a factor of 12 (from the logarithms' root mean square), within the bar of 30, being about 12 times too low at 100 °C and 19 times too high at 400. Its activation energy was 54% (0.44 eV) over the slope through those four, which misses the bar of 25%, and the other methods' were 46 to 68% over. The search was widened after the first comparison, in which HSE06 had a factor of 14 and 61%. The four are from one study, by way of a later paper's figure, of films rich in H whose ratio we took to be 1:1:1, and don't lie on one line: deuterium's slope up to 200 °C is 0.89 eV, and H's from 300 °C is 1.29. In crystalline ZnO, where we set no bar as measured slopes disagree, HSE06's diffusivity at 300 °C was about 85 times two measured ones, which traps may lower. Models of films' anneals and transistors' drift that were built on like calculations have missed their tests against measurements.", "cell": {"name": "cell 1", "atoms": "In56 Si4 O92", "side_Å": 12.56, "film's_density_g/cm³": 6.66, "defects_per_cm³": "5e+20"}, "search": "414 relaxations and 423 tried hops (18 of them in the last stage) gave 314 minima and 344 saddles that were kept. Of those, 7 sites and 19 tops were converged at 540 eV and kept, which in r²SCAN at 300 °C have 97% of the defect's time and 66% of the resistance. The main ones are given.", "lowest_sites": [{"site": "O 108 (In3)", "hydrogen": [{"nearest_O_Å": 0.973, "next_O_Å": 2.07, "between_those_O_Å": 3.01, "nearest_O's_metals": "In at 2.24 Å (7 O), In at 2.27 Å (6 O), In at 2.37 Å (6 O)", "Bader_charge_e": 0.58}], "film's_change": {"furthest_move": "O by 1.35 Å", "move_over_0.5_Å": "7 O and 1 In", "bonds_broken": "6 In–O", "bonds_made": "7 In–O"}, "over_the_lowest_eV": {"r²SCAN": 0.0, "HSE06": 0.0, "DD-PBE0": 0.0, "HISS": 0.09, "HSE06, relaxed": 0.0}, "share_of_the_defect's_time_in_r²SCAN": {"100 °C": "95%", "400 °C": "72%"}}, {"site": "O 108 (In3)", "hydrogen": [{"nearest_O_Å": 0.973, "next_O_Å": 2.09, "between_those_O_Å": 3.03, "nearest_O's_metals": "In at 2.25 Å (6 O), In at 2.32 Å (6 O), In at 2.39 Å (6 O)", "Bader_charge_e": 0.58}], "film's_change": {"furthest_move": "O by 1.33 Å", "move_over_0.5_Å": "2 O", "bonds_broken": "3 In–O", "bonds_made": "3 In–O"}, "over_the_lowest_eV": {"r²SCAN": 0.1, "HSE06": 0.03, "DD-PBE0": 0.03, "HISS": 0.02, "HSE06, relaxed": 0.04}, "share_of_the_defect's_time_in_r²SCAN": {"100 °C": "3%", "400 °C": "10%"}}, {"site": "O 108 (In3)", "hydrogen": [{"nearest_O_Å": 0.974, "next_O_Å": 2.07, "between_those_O_Å": 3.02, "nearest_O's_metals": "In at 2.26 Å (6 O), In at 2.34 Å (6 O), In at 2.39 Å (6 O)", "Bader_charge_e": 0.58}], "film's_change": {"furthest_move": "O by 1.29 Å", "move_over_0.5_Å": "1 O", "bonds_broken": "1 In–O", "bonds_made": "2 In–O"}, "over_the_lowest_eV": {"r²SCAN": 0.14, "HSE06": 0.05, "DD-PBE0": 0.05, "HISS": 0.0, "HSE06, relaxed": 0.04}, "share_of_the_defect's_time_in_r²SCAN": {"100 °C": "0%", "400 °C": "3%"}}], "lowest_way_across_in_r²SCAN": {"steps": 17, "sites": "O 120 (In4), O 108 (In3), O 69 (In3), O 150 (In4), O 141 (In3), O 76 (In3), O 127 (In3), O 143 (In3), O 89 (In4), O 120 (In4)"}, "limiting_steps": [{"step": "the proton turns on its O", "top": "a saddle", "sites": ["In4"], "H_moves_Å": 2.68, "film's_change": {"furthest_move": "O by 1.03 Å", "move_over_0.5_Å": "1 O", "bonds_broken": "1 In–O"}, "hydrogen": [{"nearest_O_Å": 0.978, "next_O_Å": 2.14, "between_those_O_Å": 2.79, "nearest_O's_metals": "In at 2.08 Å (5 O), In at 2.31 Å (5 O)", "Bader_charge_e": 0.55}], "atoms_within_3.5_Å_of_the_moving_H_xyz": "H 0.00 0.00 0.00; O 0.76 0.08 0.61; O 0.19 -0.68 -2.02; In 1.42 0.97 -1.42; In -0.36 -0.96 2.01; O -1.62 0.86 1.86; O -1.97 -1.77 0.89; O 0.85 2.73 -0.44; O -1.67 1.89 -1.56; In -2.31 2.15 0.42; In 1.59 2.46 1.61; O 3.19 -0.11 -1.11", "imaginary_wavenumber_cm⁻¹": 346, "over_the_lowest_site_eV": {"r²SCAN": 1.28, "HSE06": 1.18, "DD-PBE0": 1.19, "HISS": 1.21, "HSE06, relaxed": 1.19}, "prefactor_from_r²SCAN's_lowest_site_THz": {"100 °C": 4.9, "200 °C": 5.3, "300 °C": 5.5, "400 °C": 5.7}, "share_of_the_network's_resistance_in_r²SCAN": {"100 °C": "26%", "400 °C": "14%"}}, {"step": "the proton turns on its O", "top": "a saddle", "sites": ["In4"], "H_moves_Å": 3.01, "film's_change": {"furthest_move": "O by 2.03 Å", "move_over_0.5_Å": "2 O", "bonds_broken": "1 In–O", "bonds_made": "1 In–O"}, "hydrogen": [{"nearest_O_Å": 0.972, "next_O_Å": 2.3, "between_those_O_Å": 3.12, "nearest_O's_metals": "In at 2.22 Å (6 O), In at 2.34 Å (5 O), In at 2.42 Å (6 O), In at 2.44 Å (6 O)", "Bader_charge_e": 0.54}], "atoms_within_3.5_Å_of_the_moving_H_xyz": "H 0.00 0.00 0.00; O -0.28 -0.93 -0.10; In -2.04 0.68 -0.63; O -0.84 2.09 0.42; In 1.51 -1.31 1.16; O 2.26 -0.45 -0.67; O -0.47 0.75 -2.34; In 1.00 -1.83 -1.84; O -2.45 -0.09 1.32; O 1.64 0.43 2.27; In 1.25 2.61 0.68; In -1.77 -2.09 1.41; In 1.82 1.10 -2.38; O 0.22 -2.74 2.04", "imaginary_wavenumber_cm⁻¹": 74, "over_the_lowest_site_eV": {"r²SCAN": 1.29, "HSE06": 1.26, "DD-PBE0": 1.26, "HISS": 1.3}, "prefactor_from_r²SCAN's_lowest_site_THz": {"100 °C": 10.0, "200 °C": 11.0, "300 °C": 11.0, "400 °C": 12.0}, "share_of_the_network's_resistance_in_r²SCAN": {"100 °C": "20%", "400 °C": "11%"}, "sets_the_barrier_in": ["r²SCAN"], "notes": ["Here, a run in relaxed HSE06 failed."]}, {"step": "the proton moves to another O, with its O–H bond whole at the top", "top": "a saddle", "sites": ["In4", "In4"], "H_moves_Å": 1.76, "film's_change": {"furthest_move": "In by 0.69 Å", "move_over_0.5_Å": "3 In and 1 O", "bonds_broken": "3 In–O"}, "hydrogen": [{"nearest_O_Å": 0.979, "next_O_Å": 1.73, "between_those_O_Å": 2.58, "nearest_O's_metals": "In at 2.21 Å (5 O), In at 2.21 Å (6 O), In at 2.53 Å (6 O)", "Bader_charge_e": 0.59}], "atoms_within_3.5_Å_of_the_moving_H_xyz": "H 0.00 0.00 0.00; O -0.90 0.28 0.27; O 1.25 -1.13 0.39; O 0.25 0.26 -2.16; In -0.55 -1.55 -1.44; In 1.30 0.38 1.88; In -1.13 2.32 1.07; O 2.37 1.67 0.10; In -2.82 -0.76 0.65; In 2.41 0.72 -1.91; O -2.65 -1.13 -1.52; O 0.43 2.17 2.40; O -2.30 0.84 2.18; O 0.16 -0.97 3.13; In 0.53 -2.75 1.79; O -0.40 -3.33 -0.38; In -0.53 2.25 -2.52; O -0.39 3.38 -0.61", "imaginary_wavenumber_cm⁻¹": 404, "over_the_lowest_site_eV": {"r²SCAN": 1.37, "HSE06": 1.36, "DD-PBE0": 1.36, "HISS": 1.5, "HSE06, relaxed": 1.37}, "prefactor_from_r²SCAN's_lowest_site_THz": {"100 °C": 33.0, "200 °C": 29.0, "300 °C": 27.0, "400 °C": 25.0}, "share_of_the_network's_resistance_in_r²SCAN": {"100 °C": "13%", "400 °C": "7%"}}, {"step": "the proton moves to another O, with its O–H bond whole at the top", "top": "a saddle", "sites": ["In4", "In4"], "H_moves_Å": 1.62, "film's_change": {"furthest_move": "In by 0.81 Å", "move_over_0.5_Å": "3 In", "bonds_broken": "1 In–O", "bonds_made": "2 In–O"}, "hydrogen": [{"nearest_O_Å": 0.97, "next_O_Å": 1.93, "between_those_O_Å": 2.6, "nearest_O's_metals": "In at 2.13 Å (6 O), In at 2.20 Å (6 O), In at 2.36 Å (5 O)", "Bader_charge_e": 0.55}], "atoms_within_3.5_Å_of_the_moving_H_xyz": "H 0.00 0.00 0.00; O -0.58 0.40 -0.67; O 1.72 -0.78 -0.41; In 1.89 0.79 1.01; O 0.64 -0.56 2.24; In 0.02 -1.08 -2.18; O -1.81 1.21 1.31; In -2.49 -0.45 -0.26; In -0.68 2.62 0.14; In 1.03 -2.39 0.98; O 0.89 2.52 1.47; O 0.76 0.69 -3.04; O 0.10 -2.95 -1.24; In -1.42 -0.11 2.88; O -2.21 -0.83 -2.43", "imaginary_wavenumber_cm⁻¹": 171, "over_the_lowest_site_eV": {"r²SCAN": 1.32, "HSE06": 1.27, "DD-PBE0": 1.28, "HISS": 1.38, "HSE06, relaxed": 1.28}, "prefactor_from_r²SCAN's_lowest_site_THz": {"100 °C": 4.4, "200 °C": 4.5, "300 °C": 4.5, "400 °C": 4.6}, "share_of_the_network's_resistance_in_r²SCAN": {"100 °C": "4%", "400 °C": "1%"}, "sets_the_barrier_in": ["HISS"]}, {"step": "the proton turns on its O", "top": "a saddle", "sites": ["In3"], "H_moves_Å": 2.64, "film's_change": {"furthest_move": "O by 0.75 Å", "move_over_0.5_Å": "1 O"}, "hydrogen": [{"nearest_O_Å": 0.958, "next_O_Å": 2.22, "between_those_O_Å": 2.85, "nearest_O's_metals": "In at 2.09 Å (5 O), In at 2.19 Å (6 O)", "Bader_charge_e": 0.52}], "atoms_within_3.5_Å_of_the_moving_H_xyz": "H 0.00 0.00 0.00; O -0.34 0.89 -0.11; In 0.32 -2.17 0.20; O 0.82 -1.18 -1.69; O 0.18 -0.99 2.01; In 0.11 0.89 -2.15; In -0.44 1.02 2.08; O -1.81 -1.95 -0.09; O 1.73 1.24 2.00; O 2.43 -1.89 0.68; O -1.58 -0.03 -2.98; O -1.12 2.95 1.33; O -2.47 0.53 2.39", "imaginary_wavenumber_cm⁻¹": 540, "over_the_lowest_site_eV": {"r²SCAN": 1.24, "HSE06": 1.28, "DD-PBE0": 1.28, "HISS": 1.43, "HSE06, relaxed": 1.28}, "prefactor_from_r²SCAN's_lowest_site_THz": {"100 °C": 51.0, "200 °C": 45.0, "300 °C": 43.0, "400 °C": 42.0}, "share_of_the_network's_resistance_in_r²SCAN": {"100 °C": "1%", "400 °C": "2%"}, "sets_the_barrier_in": ["HSE06", "DD-PBE0", "HSE06, relaxed"]}], "long-range_barrier_eV": {"r²SCAN": 1.29, "HSE06": 1.28, "DD-PBE0": 1.28, "HISS": 1.38, "HSE06, relaxed": 1.28}, "its_range_across_methods": {"eV": 0.11, "percent_of_their_mean": 8}, "that_barrier_plus_the_lowest_site's_formation_energy_eV": {"r²SCAN": -0.29, "HSE06": -0.16, "DD-PBE0": 0.15, "HISS": 0.23, "HSE06, relaxed": -0.15}, "level_(+1/−1)_between_the_lowest_forms,_with_H⁻_alone_at_−1,_from_the_conduction_edge_eV": {"r²SCAN": 1.39, "HSE06": 1.21, "DD-PBE0": 0.9, "HISS": 0.79, "HSE06, relaxed": 1.19}, "that_level_with_the_lower_of_H⁻_and_a_hydroxyl_beside_two_trapped_electrons_eV": {"r²SCAN": 1.39, "HSE06": 1.21, "DD-PBE0": 0.9, "HISS": 0.79, "HSE06, relaxed": 1.19}, "methods_agree_on_that_one's_sign": true, "diffusivity": {"100 °C": {"log10_of_D_in_cm²/s": {"r²SCAN": -18.8, "HSE06": -18.4, "DD-PBE0": -18.4, "HISS": -19.6, "HSE06, relaxed": -18.4}, "range_in_decades": 1.3, "log10_of_D_at_the_edge": "the same", "proton's_over_deuteron's_in_r²SCAN": 1.4}, "200 °C": {"log10_of_D_in_cm²/s": {"r²SCAN": -15.1, "HSE06": -14.8, "DD-PBE0": -14.8, "HISS": -15.7, "HSE06, relaxed": -14.8}, "range_in_decades": 0.9, "log10_of_D_at_the_edge": "the same", "proton's_over_deuteron's_in_r²SCAN": 1.4}, "300 °C": {"log10_of_D_in_cm²/s": {"r²SCAN": -12.7, "HSE06": -12.5, "DD-PBE0": -12.5, "HISS": -13.2, "HSE06, relaxed": -12.5}, "range_in_decades": 0.7, "log10_of_D_at_the_edge": "the same", "proton's_over_deuteron's_in_r²SCAN": 1.4}, "400 °C": {"log10_of_D_in_cm²/s": {"r²SCAN": -11.0, "HSE06": -10.9, "DD-PBE0": -10.9, "HISS": -11.4, "HSE06, relaxed": -10.9}, "range_in_decades": 0.6, "log10_of_D_at_the_edge": "the same", "proton's_over_deuteron's_in_r²SCAN": 1.4}}, "Arrhenius_fit_of_D": {"activation_energy_eV": {"r²SCAN": 1.29, "HSE06": 1.25, "DD-PBE0": 1.25, "HISS": 1.36, "HSE06, relaxed": 1.25}, "log10_of_D0_in_cm²/s": {"r²SCAN": -1.4, "HSE06": -1.5, "DD-PBE0": -1.5, "HISS": -1.2, "HSE06, relaxed": -1.5}}, "notes": ["The defect was undone at 58 minima of charge +1, and gains of up to 0.14 eV were added back at 1 of all 314.", "At 1 of these sites and saddles the modes failed, or didn't suit a minimum or a saddle, so the others' stand in.", "At 1 of the converged sites and tops the run in relaxed HSE06 failed or moved away, so the HSE06 single point stands in, plus the others' mean change on relaxing."], "run_times": ["rough r²SCAN relaxations of a search, in our DFT code, 64 runs (152 atoms): 32 to 192 s each on 4 vCPUs (AMD EPYC, AMD EPYC 9755, Intel Xeon).", "rough r²SCAN searches for saddles, from guesses or nudged elastic bands, with their descents, in our DFT code, 420 runs (153 atoms): 65 to 2,882 s each on 4 vCPUs (AMD EPYC, AMD EPYC 9755, Intel Xeon).", "rough r²SCAN nudged elastic bands with twice the images, and their saddles and descents, in our DFT code (153 atoms): 249 s on 8 vCPUs (Intel Xeon).", "r²SCAN relaxation and single point, in our DFT code, 7 runs (153 atoms): 156 to 575 s each on 8 vCPUs (AMD EPYC, AMD EPYC 9755, Intel Xeon).", "single points in HSE06, DD-PBE0, HISS, with the search for lower states, in our DFT code, 26 runs (153 atoms): 35 to 84 s each on one H100.", "HSE06 relaxation and single point, in our DFT code, 7 runs (153 atoms): 19 to 28 s each on one H100.", "the whole cell's rough r²SCAN force constants, by finite differences, in our DFT code, 26 runs (153 atoms): 95 to 167 s each on one H100.", "r²SCAN saddle search and single point, in our DFT code, 19 runs (153 atoms): 155 to 834 s each on 8 vCPUs (AMD EPYC, AMD EPYC 9755, Intel Xeon).", "HSE06 saddle search and single point, in our DFT code, 18 runs (153 atoms): 25 to 51 s each on one H100.", "the molecule H₂ in each method, in our DFT code (2 atoms): 55 s on one H200."]}